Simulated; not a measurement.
{"formula": "Ba2BiAlO6", "space_group": "Fm-3m", "property": "orbital make-up of the electronic states", "method": {"name": "r²SCAN, with Löwdin's projections of the states", "program": "our DFT code", "known_error": "In our tests on 61 crystals, our DFT code and VASP agreed within 0.05 eV on a centre and 1 point on a share nine times in ten, but another choice of orbitals often changes a share by 10 to 60% of itself, and typically moves a centre by 0.1 eV, or by 0.3 for an early metal's d and 0.7 for a metal's p."}, "notes": ["Our DFT code projects the states on free atoms' orbitals, made orthogonal by Löwdin's method, and our own script averages over energy, so counts and shares are approximate.", "A shell's centre is the mean energy of the middle 80% of its filled states, over all its element's atoms, and its marks are the means around their 10% and 90% points. Its count includes its share of the bonds, so a formally empty shell has one too.", "What a shell has below the lowest energy that is counted, as in the 2s bands of N, O and F, is left out, so its count can be short.", "Energies are from the valence-band top, and states are counted down to −12 eV, or −17 for Ba 5p and Bi 6s. A shell may have gaps between its marks, so its centre is a mean and needn't be a level. Weight in a distant band can pull a mark far out, and the centre too.", "The shares of the highest filled and the lowest empty state are means over any states that are degenerate with them. Those within 0.3 eV can differ, since a flatter band nearby can outweigh that state.", "The rest of the states lies in shells that aren't named, such as most elements' outer s, or in no orbital, as between the atoms. Most metals' empty p shells aren't projected on, so their neighbours' counts and shares take in part of that weight.", "The empty d shell of Ba is projected on for the shares, and not for the counts.", "The d shell of Ba is wide enough to take in part of the neighbours' states, so its weight in the filled states can be too high.", "These states are calculated without spin–orbit coupling, which would split Ba 5p and Bi 6p."], "caution": "The crystal's structure or ground state is in some doubt; see the notes after the results.", "structure": {"cell": {"a": 8.128}, "sites": [["Ba", "8c", 0.25, 0.25, 0.25], ["Bi", "4a", 0, 0, 0], ["Al", "4b", 0.5, 0.5, 0.5], ["O", "24e", 0.2597, 0, 0]], "relaxed_in": "r²SCAN", "starting_structure": "a calculated one from the Alexandria database"}, "values": {"filled_shells": {"Ba 5p": {"electrons_per_atom": 5.9, "centre_eV": -10.12, "lower_mark_eV": -10.4, "upper_mark_eV": -8.6}, "Bi 6s": {"electrons_per_atom": 0.9, "centre_eV": -9.17, "lower_mark_eV": -9.7, "upper_mark_eV": -8.0}, "Bi 6p": {"electrons_per_atom": 1.2, "centre_eV": -4.4, "lower_mark_eV": -6.5, "upper_mark_eV": -2.1}, "Al 3p": {"electrons_per_atom": 0.7, "centre_eV": -3.86, "lower_mark_eV": -8.2, "upper_mark_eV": -1.8}, "O 2p": {"electrons_per_atom": 5.2, "centre_eV": -1.81, "lower_mark_eV": -5.1, "upper_mark_eV": -0.5}}, "shares_within_0.3_eV_of_the_valence_band_top_percent": {"O 2p": 97, "Ba 5d": 2, "the rest": 2}, "shares_within_0.3_eV_of_the_conduction_band_bottom_percent": {"O 2p": 37, "Bi 6s": 32, "the rest": 30}, "shares_of_the_highest_filled_state_percent": {"O 2p": 99, "the rest": 1}, "shares_of_the_lowest_empty_state_percent": {"Bi 6s": 35, "O 2p": 28, "the rest": 37}}, "ground_state": {"method": "r²SCAN", "program": "our DFT code", "energy_above_hull_meV_per_atom": 27, "magnetic_order": "none"}, "notes_on_the_results": {"notes": ["The highest energy at which Ba 5p holds most of the states is −9.83 eV, with no empty range between that and the next filled states.", "The remaining notes are on the crystal's structure and ground state.", "In r²SCAN, a gap as narrow as this crystal's is often half the real one, or less."]}, "run_times": {"this_property": ["Our DFT code, r²SCAN single point with density of states, 2 runs (10 atoms, 6×6×6 k-mesh, 12×12×12 k-mesh for the density of states): 5 to 7 s each on 16 vCPUs (AMD EPYC).", "Of these, the runs added for the analysis of the shells (methods run: r²SCAN) used 1.9 vCPU-minutes.", "Of these, the runs added for the analysis of the band edges (methods run: r²SCAN) used 80 vCPU-seconds.", "A calculation may also rest on runs that weren't added for it."]}}